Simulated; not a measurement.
{"material": "amorphous SiO₂/largely crystalline HfO₂ with an oxide layer of Tb, at 10.9×10¹⁴ cations/cm²", "family": "thinner and thicker dipole layers between amorphous silica and largely crystalline hafnia", "design": {"dopant": "Tb", "codopant": null, "share": 50, "cations": 12}, "added_cations_1e14_per_cm2": {"Tb": 10.88}, "method": "Learned potentials made this structure. NEP89 quenched the two films, and PET-MAD relaxed them, and then, with every mass set to 25 u, melted the middle of the stack at 5000 K, held it at 3200 K for 4.5 ps, cooled it to 1400 K in 9 ps and then to 100 K, and relaxed it. r²SCAN in our DFT code at 500 eV (PAW, Γ point, dipole correction) then relaxed it for up to 12 steps, towards 0.12 eV/Å. Atoms tagged 0 stayed where the potentials put them, and those tagged 2 moved as one body. The undoped stacks' and crystalline oxides' values were calculated beforehand in our DFT code, with the same PAW files. A threshold shift is the vacuum step of a blank, which is the same stack with a layer of HfO₂, less this stack's. The learned potential is poor for open 4f shells, so it melted Y in place of Tb, and only the DFT relaxation tells the two apart. There Tb is trivalent, with its 4f electrons held in the core, so their levels are left out of the gap. The blank's layer has as many cations as this one. What HSE06 adds to the blank is taken from a blank with eight. No cell was tested for whether bonds still join the silica to the hafnia.", "check_against_measurements": "At this dose the method failed its check. With La, Al and Y, mean shifts from the blank were 0.37 V off, where predicting no shift gives 0.29, though the three came out in the measured order. From the stack with no layer, which wasn't the check's zero, they were 0.20 V off. The measured values were interpolated or scaled from other doses, and the other elements and quantities are unchecked at this one. No measured shift was compared for Tb.", "limits": "There is no silicon channel, gate metal or fixed charge, and the layer was put at the interface by hand. The potentials have no explicit long-range electrostatics. PET-MAD's energies favour large dipoles more than r²SCAN's do, so it probably exaggerates differences between layers. The slab's free faces can set its gap. The melt's height is fixed by an assumed volume for each oxide, which the added thickness mostly repeats.", "note": "This is one small glass. Its step scatters from glass to glass by 0.6 to 1.2 V, depending on the layer, so only the mean of many is a prediction. A state's shares are as our DFT code divides it among the atoms, and another division would give other shares.", "caution": "Some of these results are doubtful; see the notes after them.", "zero_of_the_shifts": "The blank only adds HfO₂ to HfO₂, which should shift nothing, yet its vacuum step lies 0.41 ± 0.05 V from that of the stack with no layer, for an unknown cause. So the zero of these shifts is unsure by about that much, and those from the blank were mostly more negative than the measured ones.", "threshold_shift_of_all_cells_V": {"mean": -0.633, "standard_error": 0.089, "cells": 128, "mean_from_the_stack_with_no_layer": -0.223}, "r2SCAN": {"vacuum_step_hafnia_less_silica_eV": -1.933, "slab_gap_eV": 3.84, "highest_filled_state_shares": {"Si": 0.02, "O": 0.95, "Hf": 0.0, "Tb": 0.03}, "lowest_empty_state_shares": {"Si": 0.02, "O": 0.51, "Hf": 0.36, "Tb": 0.11}, "threshold_shift_V": 0.208, "largest_force_left_eV_per_angstrom": 0.1, "dopants": {"Tb": {"effective_coordination_number": 5.29, "oxygen_bond_angstrom": 2.285, "share_of_its_oxygens_on_Si": 0.49, "share_of_its_oxygens_on_Hf": 0.46}}, "Si_O_Si_bridges": 39, "oxygens_on_one_Si": 18, "O_O_bonds": 0}, "structure_from_the_learned_potentials": {"cell_angstrom": [10.5, 10.5, 31.0], "elements": "Si Si O O O O Si Si O Si Si Si O O Si O O O O O Si Si Si O Si Si O O Si Si O Si O O O O O Si Si O O O O O O O O O O O Si O Si O O O Si O O O Si O O O O O O O O Si Si O O O O O O O O Hf Hf O Hf Hf O O Hf O O Hf Hf O O O Hf O O O O O O O Hf O O Hf Hf Hf Hf O O Hf Hf O O O Hf Hf O O O O O O Hf O O Hf Hf O O O O Hf O O Hf O O O Hf O Hf O O Tb O O Tb Tb Tb O Tb O O Tb Tb O Tb O O Tb O O O O O O O O Tb Tb Tb O", "tags": "010100010111011111010101011000001110111100011011101101011010000110011010122222112222222112211212121211111112222112212221112122121212211111221111111111111111111111111111111111", "positions_angstrom": [[0.085, 1.847, 6.471], [1.083, 8.185, 9.507], [5.733, 1.923, 9.133], [1.657, 2.843, 11.778], [9.48, 2.924, 5.839], [9.494, 8.159, 6.41], [8.336, 3.964, 6.466], [7.865, 6.005, 16.313], [6.788, 7.422, 6.181], [3.074, 3.672, 11.542], [6.874, 1.263, 10.058], [5.241, 0.012, 15.632], [6.843, 3.628, 5.892], [3.447, 7.797, 12.25], [5.46, 9.199, 10.726], [6.469, 4.832, 13.338], [1.693, 6.936, 13.878], [6.34, 6.329, 15.548], [8.656, 5.58, 6.362], [8.268, 6.06, 10.906], [0.212, 9.227, 6.762], [0.014, 3.019, 11.759], [4.4, 2.756, 8.738], [8.213, 10.221, 13.081], [8.275, 7.118, 6.842], [8.806, 7.222, 9.964], [1.59, 9.046, 10.786], [4.267, 8.167, 5.399], [3.259, 9.254, 6.149], [3.869, 7.798, 8.518], [1.657, 8.867, 6.038], [5.261, 3.991, 6.153], [2.305, 0.474, 15.704], [9.994, 1.536, 12.233], [8.44, 7.794, 13.488], [4.216, 2.88, 5.528], [4.121, 10.016, 11.195], [5.503, 5.27, 14.551], [2.941, 6.442, 13.024], [3.631, 3.389, 10.041], [1.594, 2.156, 5.921], [10.28, 0.24, 6.274], [2.362, 7.375, 8.946], [4.913, 8.023, 9.745], [4.945, 0.978, 14.382], [8.092, 7.309, 8.463], [8.349, 1.511, 9.427], [3.994, 2.999, 12.683], [6.805, 1.843, 11.538], [3.715, 9.208, 7.72], [9.049, 1.081, 13.473], [8.662, 8.618, 10.87], [5.203, 6.975, 6.078], [2.822, 5.241, 11.909], [8.313, 3.641, 8.047], [6.307, 8.629, 12.02], [7.906, 8.793, 12.292], [0.012, 2.103, 8.072], [10.431, 7.096, 9.793], [4.516, 6.73, 7.518], [3.172, 1.799, 6.198], [5.078, 5.465, 5.453], [3.427, 1.845, 7.809], [10.088, 4.064, 12.894], [9.98, 3.404, 10.271], [3.462, 0.288, 5.642], [4.916, 3.97, 7.765], [4.471, 9.09, 15.474], [6.5, 10.176, 9.98], [9.313, 2.744, 8.94], [2.822, 9.25, 11.828], [0.502, 9.185, 8.38], [8.044, 2.325, 21.849], [4.253, 4.206, 23.788], [1.776, 2.451, 25.546], [4.585, 5.956, 25.6], [9.835, 2.448, 25.6], [1.776, 5.953, 25.546], [5.44, 8.945, 18.567], [4.059, 5.774, 20.093], [3.142, 9.452, 24.073], [7.025, 9.454, 25.544], [5.73, 7.702, 25.174], [0.479, 4.198, 25.175], [4.253, 0.704, 23.789], [1.725, 7.703, 23.587], [0.478, 7.699, 25.174], [0.375, 5.904, 21.153], [4.891, 0.827, 17.015], [0.481, 0.699, 25.176], [8.393, 9.452, 24.073], [2.75, 4.226, 20.1], [2.86, 6.009, 21.96], [9.505, 0.7, 23.788], [4.049, 2.522, 20.308], [6.975, 7.699, 23.587], [0.057, 2.502, 17.619], [1.776, 9.451, 25.546], [2.846, 9.454, 21.735], [7.027, 5.954, 25.547], [7.32, 2.109, 17.928], [5.598, 9.326, 21.317], [7.002, 4.124, 21.409], [5.53, 2.385, 21.739], [5.284, 0.855, 19.73], [1.56, 7.682, 21.431], [1.397, 4.24, 21.576], [3.142, 5.955, 24.073], [5.728, 0.702, 25.175], [4.584, 9.452, 25.6], [7.023, 2.451, 25.545], [3.937, 9.583, 19.894], [9.427, 9.416, 20.396], [9.836, 5.95, 25.598], [1.725, 4.202, 23.59], [0.759, 5.876, 18.018], [8.392, 2.449, 24.074], [8.392, 5.95, 24.072], [4.582, 2.455, 25.601], [8.117, 9.505, 21.998], [2.803, 2.439, 21.978], [3.026, 7.555, 19.866], [9.503, 4.198, 23.789], [5.626, 6.217, 21.171], [3.142, 2.454, 24.073], [6.975, 0.701, 23.588], [0.361, 2.601, 21.127], [5.727, 4.203, 25.176], [6.506, 0.287, 18.12], [6.972, 4.203, 23.59], [5.468, 4.028, 19.885], [1.725, 0.704, 23.588], [9.503, 7.701, 23.786], [6.894, 7.705, 21.514], [3.525, 2.919, 18.071], [8.426, 4.179, 20.001], [6.661, 0.694, 21.49], [8.026, 5.927, 21.987], [4.254, 7.704, 23.786], [9.835, 9.449, 25.599], [1.365, 0.765, 21.429], [0.331, 9.415, 21.842], [1.395, 7.885, 17.889], [2.611, 9.508, 18.257], [8.155, 7.824, 19.94], [2.643, 1.692, 14.023], [0.292, 8.036, 19.66], [4.388, 5.656, 18.073], [2.404, 4.738, 17.027], [9.96, 3.072, 15.566], [4.919, 7.551, 16.988], [2.31, 10.095, 13.104], [8.914, 9.099, 15.346], [8.168, 2.296, 14.089], [0.415, 8.726, 16.387], [2.069, 1.216, 17.665], [9.37, 6.043, 19.386], [8.386, 7.477, 16.681], [2.249, 8.855, 15.005], [7.503, 5.212, 17.666], [2.782, 7.135, 16.618], [5.776, 3.692, 17.636], [9.919, 0.659, 14.793], [5.203, 3.965, 15.466], [7.899, 0.278, 19.76], [6.851, 10.09, 16.088], [4.15, 6.02, 14.095], [8.784, 5.109, 15.317], [1.643, 3.346, 15.417], [2.771, 0.896, 19.948], [6.08, 2.563, 13.342], [8.538, 5.566, 12.966], [9.242, 2.228, 19.374], [0.104, 0.433, 19.753]]}, "structure_after_r2SCAN": {"cell_angstrom": [10.5, 10.5, 31.0], "elements": "Si Si O O O O Si Si O Si Si Si O O Si O O O O O Si Si Si O Si Si O O Si Si O Si O O O O O Si Si O O O O O O O O O O O Si O Si O O O Si O O O Si O O O O O O O O Si Si O O O O O O O O Hf Hf O Hf Hf O O Hf O O Hf Hf O O O Hf O O O O O O O Hf O O Hf Hf Hf Hf O O Hf Hf O O O Hf Hf O O O O O O Hf O O Hf Hf O O O O Hf O O Hf O O O Hf O Hf O O Tb O O Tb Tb Tb O Tb O O Tb Tb O Tb O O Tb O O O O O O O O Tb Tb Tb O", "tags": "010100010111011111010101011000001110111100011011101101011010000110011010122222112222222112211212121211111112222112212221112122121212211111221111111111111111111111111111111111", "positions_angstrom": [[0.085, 1.847, 6.471], [1.056, 8.15, 9.474], [5.733, 1.923, 9.133], [1.568, 2.752, 11.742], [9.48, 2.924, 5.839], [9.494, 8.159, 6.41], [8.336, 3.964, 6.466], [7.58, 5.816, 16.185], [6.788, 7.422, 6.181], [2.971, 3.603, 11.482], [6.882, 1.2, 9.989], [4.945, -0.249, 15.443], [6.843, 3.628, 5.892], [3.336, 7.738, 12.201], [5.408, 9.185, 10.675], [6.289, 4.659, 13.189], [1.462, 6.792, 13.657], [6.107, 6.149, 15.384], [8.656, 5.58, 6.362], [8.24, 5.956, 10.822], [0.212, 9.227, 6.762], [-0.068, 2.908, 11.766], [4.4, 2.756, 8.738], [8.112, 10.074, 13.035], [8.275, 7.118, 6.842], [8.798, 7.152, 9.934], [1.512, 9.028, 10.747], [4.267, 8.167, 5.399], [3.259, 9.254, 6.149], [3.869, 7.798, 8.518], [1.657, 8.867, 6.038], [5.261, 3.991, 6.153], [2.074, 0.287, 15.552], [9.916, 1.408, 12.199], [8.269, 7.625, 13.416], [4.216, 2.88, 5.528], [4.057, 9.98, 11.146], [5.286, 5.084, 14.375], [2.773, 6.358, 12.881], [3.575, 3.343, 10.008], [1.594, 2.156, 5.921], [10.28, 0.24, 6.274], [2.362, 7.375, 8.946], [4.896, 7.968, 9.748], [4.745, 0.752, 14.205], [8.092, 7.309, 8.463], [8.351, 1.478, 9.37], [3.881, 2.947, 12.632], [6.836, 1.699, 11.499], [3.715, 9.208, 7.72], [8.939, 0.934, 13.41], [8.605, 8.526, 10.85], [5.203, 6.975, 6.078], [2.694, 5.175, 11.756], [8.313, 3.641, 8.047], [6.206, 8.587, 11.976], [7.802, 8.666, 12.232], [0.012, 2.103, 8.072], [10.421, 7.045, 9.764], [4.516, 6.73, 7.518], [3.172, 1.799, 6.198], [5.078, 5.465, 5.453], [3.427, 1.845, 7.809], [9.976, 3.899, 12.938], [9.913, 3.382, 10.304], [3.462, 0.288, 5.642], [4.916, 3.97, 7.765], [4.158, 8.843, 15.278], [6.456, 10.125, 9.898], [9.313, 2.744, 8.94], [2.753, 9.202, 11.762], [0.502, 9.185, 8.38], [7.578, 1.986, 21.633], [3.728, 3.86, 23.562], [1.252, 2.105, 25.32], [4.061, 5.61, 25.374], [9.31, 2.102, 25.374], [1.252, 5.607, 25.32], [5.038, 8.634, 18.375], [3.604, 5.46, 19.897], [2.618, 9.106, 23.847], [6.5, 9.108, 25.318], [5.206, 7.356, 24.948], [-0.046, 3.852, 24.949], [3.728, 0.358, 23.563], [1.2, 7.357, 23.361], [-0.047, 7.353, 24.948], [-0.094, 5.568, 20.924], [4.564, 0.568, 16.811], [-0.044, 0.353, 24.949], [7.869, 9.106, 23.846], [2.274, 3.914, 19.832], [2.375, 5.66, 21.735], [8.98, 0.354, 23.562], [3.607, 2.204, 20.084], [6.451, 7.353, 23.361], [-0.278, 2.289, 17.491], [1.252, 9.105, 25.32], [2.363, 9.115, 21.503], [6.502, 5.608, 25.321], [6.952, 1.798, 17.768], [5.13, 9.006, 21.107], [6.56, 3.796, 21.194], [5.059, 2.039, 21.531], [4.856, 0.537, 19.516], [1.076, 7.339, 21.201], [0.931, 3.905, 21.332], [2.617, 5.609, 23.847], [5.203, 0.356, 24.949], [4.06, 9.106, 25.373], [6.498, 2.105, 25.318], [3.5, 9.263, 19.679], [8.977, 9.079, 20.191], [9.311, 5.604, 25.371], [1.2, 3.856, 23.364], [0.355, 5.593, 17.814], [7.867, 2.103, 23.848], [7.868, 5.604, 23.846], [4.058, 2.109, 25.375], [7.641, 9.168, 21.78], [2.329, 2.129, 21.75], [2.551, 7.224, 19.636], [8.978, 3.852, 23.563], [5.125, 5.944, 20.987], [2.618, 2.108, 23.846], [6.45, 0.355, 23.362], [-0.101, 2.255, 20.931], [5.203, 3.857, 24.95], [6.111, -0.028, 17.943], [6.448, 3.857, 23.364], [5.027, 3.739, 19.727], [1.201, 0.358, 23.362], [8.979, 7.355, 23.559], [6.429, 7.387, 21.29], [3.21, 2.588, 17.923], [7.973, 3.859, 19.8], [6.196, 0.366, 21.268], [7.534, 5.596, 21.771], [3.729, 7.358, 23.56], [9.31, 9.103, 25.373], [0.912, 0.421, 21.203], [-0.148, 9.066, 21.649], [1.021, 7.589, 17.697], [2.236, 9.215, 18.03], [7.707, 7.498, 19.735], [2.485, 1.578, 13.919], [-0.143, 7.726, 19.439], [4.029, 5.36, 17.904], [2.059, 4.467, 16.957], [9.727, 2.954, 15.43], [4.554, 7.25, 16.77], [2.178, 10.024, 13.015], [8.632, 8.931, 15.254], [8.032, 2.141, 14.015], [0.1, 8.53, 16.224], [1.661, 0.952, 17.485], [8.921, 5.736, 19.108], [8.124, 7.259, 16.629], [1.934, 8.689, 14.846], [7.172, 4.968, 17.495], [2.408, 6.848, 16.445], [5.425, 3.391, 17.468], [9.764, 0.503, 14.745], [4.99, 3.772, 15.284], [7.481, -0.05, 19.563], [6.532, 9.808, 15.929], [3.948, 5.887, 13.974], [8.545, 4.955, 15.213], [1.42, 3.126, 15.315], [2.348, 0.569, 19.755], [5.938, 2.364, 13.254], [8.381, 5.398, 12.87], [8.824, 1.912, 19.174], [-0.318, 0.082, 19.539]]}, "notes_on_the_results": {"known_limit": "Where our DFT code holds a lanthanide's 4f shell in the core, it uses pslibrary's PAW files with an added f projector. That projector was set by agreement with VASP, so a repeat in VASP isn't wholly independent. "}, "run_times": ["melt and quench of 2 cells with the learned potential PET-MAD, 64 runs (174 atoms): 2,714 to 5,619 s each on 4 vCPUs (AMD EPYC, Intel Xeon).", "r²SCAN relaxation in our DFT code, 128 runs (174 atoms): 144 to 793 s each on 16 vCPUs (AMD EPYC, Intel Xeon).", "HSE06 single point in our DFT code, 4 runs (174 atoms): 538 to 1,112 s each on 16 vCPUs (AMD EPYC, Intel Xeon)."]}